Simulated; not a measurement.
{"formula": "Pd8Bi3Te", "space_group": "Cm", "property": "plasma frequency and Fermi velocity", "method": {"name": "r²SCAN", "program": "The DFT code and BoltzTraP2 26.3.1", "known_error": "In our tests on 28 metals, its plasma frequencies missed the measured ones by 13% in the median and were mostly too high, most of all in the magnets Fe and FeSn, at 1.7 and 2.6 times the measured."}, "notes": ["BoltzTraP2 interpolated the bands from 1876 irreducible k-points. The sums over the Fermi surface are at 300 K, without spin–orbit coupling. The plasma frequency is Drude's, unscreened. All electrons are taken to have one mean free path λ, which isn't calculated. Correlations that make electrons heavier are left out."], "structure": {"cell": {"a": 8.802, "b": 7.251, "c": 8.52, "beta": 117.08}, "sites": [["Pd", "2a", 0, 0, 0], ["Pd", "2a", 0.0878, 0, 0.7099], ["Pd", "2a", 0.1845, 0, 0.3975], ["Pd", "2a", 0.7204, 0, 0.4292], ["Pd", "4b", 0.184, 0.3043, 0.93], ["Pd", "4b", 0.4759, 0.2123, 0.4687], ["Bi", "2a", 0.3512, 0, 0.1648], ["Bi", "4b", 0.3355, 0.2448, 0.7069], ["Te", "2a", 0.857, 0, 0.217]], "relaxed_in": "r²SCAN", "starting_structure": "a calculated one from the Alexandria database"}, "values": {"plasma_frequency_eV": 3.26, "rms_fermi_velocity_1e5_m_per_s": 4.09, "resistivity_times_mean_free_path_1e-16_ohm_m2": 20.2, "lowest_plasma_frequency_eV": 2.51, "highest_plasma_frequency_eV": 3.65, "resistivity_times_mean_free_path_along_best_axis_1e-16_ohm_m2": 16.3, "resistivity_times_mean_free_path_along_worst_axis_1e-16_ohm_m2": 30.1}, "ground_state": {"method": "r²SCAN", "program": "dft", "energy_above_hull_meV_per_atom": 104, "magnetic_order": "none"}, "notes_on_the_results": {"notes": ["The plasma frequency is 3.65 eV at 3° from the normal to the ab plane, 3.52 at 3° from a and 2.51 along b, with a root mean square of 3.26. On their own k-mesh, these sums have 0.49 states per eV and atom at the Fermi level.", "The resistivity times λ is 16.3 × 10⁻¹⁶ Ω m² at 12° from the normal to the bc plane, 18.4 at 12° from c and 30.1 along b, with a harmonic mean of 20.2."]}, "run_times": {"this_property": ["r²SCAN single point with band energies, 9 runs (12 atoms, 192 k-points): from 45 s (bands at 93 k-points) to 2.1 min (bands at 625 k-points) on 16 vCPUs (Intel Xeon), summing to 13 min.", "BoltzTraP2, band interpolation and Boltzmann transport, 4 runs (12 atoms, 6 bands): from 3 s (93 irreducible k-points) to 14 s (1,876 irreducible k-points) on 4 vCPUs (AMD EPYC), summing to 27 s.", "Together these used 3.6 vCPU-hours."]}}